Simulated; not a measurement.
{"formula": "CsAcF4", "space_group": "P4/mmm", "property": "relaxed structure and formation energy", "method": {"name": "r²SCAN", "program": "dft", "known_error": "On oxides and halides in our tests, it missed measured formation enthalpies by 0.07 eV per atom and volumes by 1% on average."}, "notes": ["A learned potential took the relaxation's first steps, and DFT finished it. No distortion of lower symmetry was looked for, except any that an order of spins or orbitals brings, so the crystal may be unstable against one.", "The values with spin–orbit coupling rest on a further run, with no atom moved. All the others leave it out.", "The hull is built from a list of measured and predicted phases of these elements, in the same method. Most of those were relaxed by a learned potential and then loosely by DFT, which in a few left the potential's cell as it was.", "The formation energy is relative to bcc Cs, fcc Ac and F₂ molecules.", "Actinium has no stable isotope, so this crystal is radioactive.", "The gap of a halide in r²SCAN is typically 25 to 35% too narrow, by our tests."], "values": {"formation_energy_eV_per_atom": -4.0, "energy_above_hull_meV_per_atom": 25, "cohesive_energy_eV_per_atom": 5.29, "band_gap_eV": 6.73, "gap_is_direct": false, "least_direct_gap_eV": 6.97, "density_g_per_cm3": 5.71, "volume_Å3_per_atom": 21.11, "magnetic_order": "none", "formation_energy_with_spin_orbit_eV_per_atom": -3.997, "band_gap_with_spin_orbit_eV": 6.73, "least_direct_gap_with_spin_orbit_eV": 6.78, "dimensions_of_bonding": 3, "is_polar": false, "nearest_neighbours_Å": {"Ac–F": 2.53, "Cs–F": 3.01}, "neighbours": {"Cs": "8 F at 3.01 Å [distorted CsF₈ cube]", "Ac": "8 F at 2.53 Å [AcF₈ cube]", "F": "2 Ac at 2.53 Å (114° apart) and 2 Cs at 3.01 Å"}, "lowest_mixture_of_other_formulas": [{"formula": "Cs2AcF5", "space_group": "Pnma", "share_of_atoms": 0.667, "formation_energy_eV_per_atom": -3.718, "structure_is_from": "Alexandria"}, {"formula": "AcF3", "space_group": "P6_3cm", "share_of_atoms": 0.333, "formation_energy_eV_per_atom": -4.577, "structure_is_by_analogy": true}], "energy_above_that_mixture_meV_per_atom": 4}, "structure": {"cell": {"a": 4.254, "c": 6.999}, "sites": [["Cs", "1a", 0, 0, 0], ["Ac", "1d", 0.5, 0.5, 0.5], ["F", "4i", 0, 0.5, 0.3042]], "relaxed_in": "r²SCAN", "before_relaxation": {"source": "a calculated one from the Open Quantum Materials Database", "space_group": "P4/mmm", "cell": {"a": 4.173, "c": 6.808}, "sites": [["Cs", "1a", 0, 0, 0], ["Ac", "1d", 0.5, 0.5, 0.5], ["F", "4i", 0, 0.5, 0.2982]]}}, "notes_on_the_results": {"notes": ["Through its 8 F, Ac shares edges with 4 Ac. That count leaves out Cs.", "The crystal lies 25 meV per atom above another structure of this formula, one built by analogy with a form of KLaF₄, in space group Pnma. That structure has a formation energy of −4.025 eV per atom and 19.4 Å³ per atom, and is listed with 24 atoms in its primitive cell. On its own mesh of k-points, that structure's gap is 7.3 eV in r²SCAN.", "The relaxed crystal is itself among the listed phases, one from OQMD.", "No moments survive from a start with parallel spins.", "The band gap is indirect, from M to Γ. The least direct gap lies at Γ."]}, "run_times": {"relaxation_and_ground_state": ["The learned potential PET-MAD, first guess at the structure, which DFT may not use (6 atoms): 15 s on 4 vCPUs (AMD EPYC).", "r²SCAN single point, 3 runs (6 atoms): from 3 s (75 k-points) to 11 s (64 k-points, spin-polarised) on 4 vCPUs (AMD EPYC), summing to 20 s.", "r²SCAN relaxation (6 atoms, 64 k-points, 5 steps): 14 s on 4 vCPUs (AMD EPYC).", "r²SCAN single point with band energies, 2 runs (6 atoms, 64 k-points): 4 s (bands at 12 k-points) and 8 s (bands at 67 k-points) on 4 vCPUs (AMD EPYC).", "r²SCAN+SOC single point with band energies (6 atoms, 75 k-points, bands at 10 k-points): 19 s on 4 vCPUs (AMD EPYC).", "Together these used 5.3 vCPU-minutes."]}}